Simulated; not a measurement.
{"formula": "Ba3Pt3Zn8", "space_group": "Immm", "property": "orbital make-up of the electronic states", "method": {"name": "r²SCAN, with Löwdin's projections of the states", "program": "our DFT code", "known_error": "In our tests on 61 crystals, our DFT code and VASP agreed within 0.05 eV on a centre and 1 point on a share nine times in ten, but another choice of orbitals often changes a share by 10 to 60% of itself, and typically moves a centre by 0.1 eV, or by 0.3 for an early metal's d and 0.7 for a metal's p."}, "notes": ["Our DFT code projects the states on free atoms' orbitals, made orthogonal by Löwdin's method, and our own script averages over energy, so counts and shares are approximate.", "A shell's centre is the mean energy of the middle 80% of its filled states, over all its element's atoms, and its marks are the means around their 10% and 90% points. Its count includes its share of the bonds, so a formally empty shell has one too.", "In our tests against measurement (in arXiv:1505.05245 and arXiv:2007.11150), r²SCAN put the d states of Zn and Cd 1.6 to 3.2 eV too high.", "Energies are from the Fermi level, and states are counted down to −12 eV, or −17 for Ba 5p and Zn 3d. A shell may have gaps between its marks, so its centre is a mean and needn't be a level. Weight in a distant band can pull a mark far out, and the centre too.", "Densities of states are of both spins, and are converged to about 5%, except beside narrow peaks and in dips. Those at the Fermi level are averaged over about 0.1 eV, so beside a steep edge they take in its tail.", "The empty d shell of Ba is projected on for the shares, and not for the counts.", "The d shell of Ba is wide enough to take in part of the neighbours' states, so its weight at the Fermi level can be too high.", "These states are calculated without spin–orbit coupling, which would split Ba 5p and Pt 5d."], "caution": "Some of these results are doubtful; see the notes after them.", "structure": {"cell": {"a": 4.377, "b": 11.485, "c": 12.619}, "sites": [["Ba", "2a", 0, 0, 0], ["Ba", "4i", 0, 0, 0.331], ["Pt", "2d", 0.5, 0, 0.5], ["Pt", "4h", 0, 0.2773, 0.5], ["Zn", "8l", 0, 0.2879, 0.0999], ["Zn", "8l", 0, 0.2967, 0.3018]], "relaxed_in": "r²SCAN", "starting_structure": "a calculated one from the Alexandria database"}, "values": {"filled_shells": {"Ba 5p": {"electrons_per_atom": 6.0, "centre_eV": -13.86, "lower_mark_eV": -14.1, "upper_mark_eV": -13.6}, "Pt 5d": {"electrons_per_atom": 9.4, "centre_eV": -2.98, "lower_mark_eV": -4.6, "upper_mark_eV": -2.1}, "Zn 3d": {"electrons_per_atom": 10.0, "centre_eV": -7.44, "lower_mark_eV": -7.9, "upper_mark_eV": -7.0}}, "states_at_the_fermi_level_per_eV_per_atom": 0.51, "mean_states_per_eV_per_atom_in_ranges_from_the_fermi_level": {"−1.5 to 0 eV": 0.34, "−0.3 to 0 eV": 0.4, "0 to 0.3 eV": 0.46, "0 to 1.5 eV": 0.47}, "shares_at_the_fermi_level_percent": {"Ba 5d": 30, "Pt 5d": 8, "Zn 3d": 1, "the rest": 61}, "states_at_the_fermi_level_per_eV_per_atom_of_its_element": {"Ba 5d": 0.72, "Pt 5d": 0.19, "Zn 3d": 0.01}}, "ground_state": {"method": "r²SCAN", "program": "our DFT code", "energy_above_hull_meV_per_atom": 67, "magnetic_order": "none"}, "notes_on_the_results": {"notes": ["Within 1.5 eV of the Fermi level the density of states, per eV and atom and averaged over about 0.1 eV, is highest (0.52) at +0.90 eV. Within 1.5 eV of the Fermi level it is lowest (0.26) at −0.90 eV.", "The rest of the states lies in shells that aren't named, such as most elements' outer s, or in no orbital, as between the atoms. At the Fermi level it is so large that the named shells are a poor description. Most metals' empty p shells aren't projected on, so their neighbours' counts and shares take in part of that weight."]}, "run_times": {"this_property": ["Our DFT code, r²SCAN single point with density of states, 2 runs (14 atoms, 9×9×9 k-mesh, 16×16×16 k-mesh for the density of states): 97 s to 4.5 min each on 16 vCPUs.", "Of these, the runs added for the analysis of the shells (methods run: r²SCAN) used 26 vCPU-minutes.", "Of these, the runs added for the analysis of the Fermi level (methods run: r²SCAN) used 73 vCPU-minutes.", "A calculation may also rest on runs that weren't added for it."]}}